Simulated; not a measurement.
{"material": "amorphous SiO₂/largely crystalline HfO₂ with an oxide layer of 50% Ta and 50% Zr, at 10.9×10¹⁴ cations/cm²", "family": "thinner and thicker dipole layers between amorphous silica and largely crystalline hafnia", "design": {"dopant": "Ta", "codopant": "Zr", "share": 50, "cations": 12}, "added_cations_1e14_per_cm2": {"Ta": 5.44, "Zr": 5.44}, "method": "Learned potentials made this structure. NEP89 quenched the two films, and PET-MAD relaxed them, and then, with every mass set to 25 u, melted the middle of the stack at 5000 K, held it at 3200 K for 4.5 ps, cooled it to 1400 K in 9 ps and then to 100 K, and relaxed it. r²SCAN at 500 eV (PAW, Γ point, dipole correction) then relaxed it for up to 12 steps, towards 0.12 eV/Å. Atoms tagged 0 stayed where the potentials put them, and those tagged 2 moved as one body. The undoped stacks' and crystalline oxides' values were calculated beforehand in the DFT code, with the same PAW files. A threshold shift is the vacuum step of a blank, which is the same stack with a layer of HfO₂, less this stack's. The blank's layer has as many cations as this one. What HSE06 adds to the blank is taken from a blank with eight. No cell was tested for whether bonds still join the silica to the hafnia.", "check_against_measurements": "At this dose the method failed its check. With La, Al and Y, mean shifts from the blank were 0.37 V off, where predicting no shift gives 0.29, though the three came out in the measured order. From the stack with no layer, which wasn't the check's zero, they were 0.20 V off. The measured values were interpolated or scaled from other doses, and the other elements and quantities are unchecked at this one. Measured with Ta alone, in other stacks: about +0.1 V from a cap of unknown dose (Sato et al., VLSI Symposium 2008). No measured shift was compared for Zr.", "limits": "There is no silicon channel, gate metal or fixed charge, and the layer was put at the interface by hand. The potentials have no explicit long-range electrostatics. PET-MAD's energies favour large dipoles more than r²SCAN's do, so it probably exaggerates differences between layers. The slab's free faces can set its gap. The melt's height is fixed by an assumed volume for each oxide, which the added thickness mostly repeats.", "note": "This is one small glass. Its step scatters from glass to glass by 0.6 to 1.2 V, depending on the layer, so only the mean of many is a prediction. A state's shares are as the DFT code divides it among the atoms, and another division would give other shares.", "zero_of_the_shifts": "The blank only adds HfO₂ to HfO₂, which should shift nothing, yet its vacuum step lies 0.41 ± 0.05 V from that of the stack with no layer, for an unknown cause. So the zero of these shifts is unsure by about that much, and those from the blank were mostly more negative than the measured ones. This layer's mean shift is negative from the blank and positive from the stack with no layer, so the calculation doesn't show which way it moves a threshold.", "threshold_shift_of_all_cells_V": {"mean": -0.177, "standard_error": 0.065, "cells": 128, "mean_from_the_stack_with_no_layer": 0.232}, "r2SCAN": {"vacuum_step_hafnia_less_silica_eV": -0.968, "slab_gap_eV": 3.675, "highest_filled_state_shares": {"Si": 0.0, "O": 0.96, "Hf": 0.04, "Ta": 0.0, "Zr": 0.0}, "lowest_empty_state_shares": {"Si": 0.01, "O": 0.35, "Hf": 0.02, "Ta": 0.31, "Zr": 0.31}, "threshold_shift_V": -0.078, "largest_force_left_eV_per_angstrom": 0.457, "dopants": {"Ta": {"effective_coordination_number": 4.87, "oxygen_bond_angstrom": 1.931, "share_of_its_oxygens_on_Si": 0.24, "share_of_its_oxygens_on_Hf": 0.48}, "Zr": {"effective_coordination_number": 5.64, "oxygen_bond_angstrom": 2.09, "share_of_its_oxygens_on_Si": 0.38, "share_of_its_oxygens_on_Hf": 0.27}}, "Si_O_Si_bridges": 40, "oxygens_on_one_Si": 16, "O_O_bonds": 0}, "structure_from_the_learned_potentials": {"cell_angstrom": [10.5, 10.5, 31.0], "elements": "Si O O Si Si Si Si O O Si Si O Si O O O O O O Si O O Si O O O O Si O Si O Si O O O O O O Si O O O Si O Si O Si Si O Si O Si Si O O Si O O O O O O O Si O Si O O O O O O O O O Hf Hf Hf O O O Hf O Hf O Hf O Hf Hf Hf O O O Hf O O Hf Hf O O Hf Hf O O O Hf O O Hf O O Hf O O O O O Hf Hf O O Hf O O Hf O O Hf Hf O O O O O O O O O O O Hf O O O Ta Zr O O O O O O Zr Zr O Zr O O Zr Ta O O O O O Ta O O O Zr O Ta O O O O O O O Ta O Ta O", "tags": "000110000011010101110110011001011111011101001111100011011110010010101010121212222212222122112112112121211122111211212122112212222111211211211122111111111111111111111111111111111111111", "positions_angstrom": [[0.76, 0.581, 5.951], [4.452, 4.374, 8.117], [8.65, 3.185, 6.84], [3.108, 3.956, 12.024], [9.309, 4.128, 10.612], [4.683, 7.5, 6.65], [5.706, 1.906, 6.044], [0.191, 9.733, 6.658], [2.17, 0.05, 5.299], [8.631, 1.666, 6.251], [7.106, 6.011, 10.789], [3.431, 7.509, 10.711], [9.533, 9.768, 7.8], [3.662, 7.288, 13.906], [4.379, 6.017, 6.038], [9.597, 2.592, 11.183], [1.183, 1.844, 6.876], [1.623, 0.505, 10.277], [7.735, 4.549, 10.615], [6.804, 1.941, 12.972], [5.341, 3.475, 5.779], [5.525, 10.175, 9.597], [5.735, 4.727, 13.01], [3.704, 10.429, 7.554], [3.813, 7.754, 8.006], [3.837, 0.075, 11.643], [9.39, 1.52, 15.806], [9.352, 4.511, 7.444], [2.787, 3.875, 6.14], [9.82, 2.036, 12.697], [4.206, 8.718, 5.66], [7.544, 4.986, 15.316], [10.056, 9.87, 9.337], [7.384, 3.445, 15.74], [7.961, 6.909, 11.874], [6.247, 1.109, 11.717], [7.197, 1.58, 5.501], [5.975, 9.009, 11.963], [3.154, 4.481, 9.097], [5.769, 5.762, 11.736], [8.646, 0.603, 7.494], [3.715, 4.311, 10.579], [1.56, 3.396, 7.088], [2.054, 3.38, 8.633], [2.842, 7.419, 9.217], [0.129, 3.041, 13.719], [1.546, 4.499, 16.662], [2.942, 1.196, 10.859], [10.105, 5.053, 11.632], [7.62, 7.162, 7.799], [9.89, 1.242, 5.258], [4.726, 0.668, 8.584], [5.398, 10.316, 11.23], [2.552, 2.433, 11.851], [8.622, 8.436, 7.796], [0.952, 9.547, 10.078], [7.078, 6.78, 9.343], [3.88, 1.63, 9.605], [2.084, 5.147, 12.435], [9.582, 4.357, 9.04], [0.354, 4.46, 6.809], [1.659, 8.508, 9.065], [4.675, 0.869, 5.324], [4.265, 4.461, 6.493], [0.265, 0.733, 13.087], [3.661, 10.243, 5.928], [2.353, 5.889, 8.971], [8.454, 5.859, 7.215], [6.413, 7.997, 14.593], [5.608, 1.663, 7.661], [6.738, 3.508, 12.705], [6.298, 7.531, 6.912], [10.088, 5.02, 21.997], [6.492, 1.584, 25.74], [4.938, 1.546, 22.105], [5.054, 1.583, 24.214], [3.911, 3.282, 21.556], [10.309, 5.078, 24.21], [6.166, 10.332, 23.927], [8.936, 5.077, 25.678], [3.64, 6.838, 23.735], [10.304, 1.582, 24.211], [4.849, 10.499, 19.263], [5.051, 8.584, 24.22], [3.638, 10.336, 23.732], [7.639, 10.331, 25.312], [8.898, 3.323, 23.727], [4.583, 6.914, 21.336], [7.642, 6.831, 25.312], [7.642, 3.328, 25.31], [9.561, 4.205, 17.45], [6.002, 1.601, 14.349], [3.68, 8.588, 25.692], [8.652, 6.387, 21.208], [10.23, 6.773, 19.783], [8.892, 6.833, 23.727], [9.034, 10.228, 21.512], [5.495, 10.47, 21.07], [1.24, 8.583, 25.739], [8.22, 5.369, 19.401], [2.389, 6.833, 25.317], [0.701, 3.383, 21.402], [6.175, 3.331, 23.919], [10.333, 1.4, 22.137], [0.678, 8.71, 22.195], [3.022, 10.416, 18.536], [0.925, 3.33, 23.919], [6.497, 5.079, 25.74], [1.104, 8.146, 20.31], [9.16, 9.758, 17.172], [5.078, 5.016, 18.281], [2.391, 3.331, 25.313], [1.144, 5.524, 17.923], [2.355, 4.209, 20.7], [0.918, 6.833, 23.926], [5.088, 8.708, 22.039], [0.916, 10.334, 23.926], [6.499, 6.505, 18.684], [2.387, 10.334, 25.316], [8.932, 8.583, 25.682], [4.767, 5.044, 22.081], [1.562, 0.144, 21.872], [3.682, 1.583, 25.688], [3.647, 3.329, 23.731], [3.236, 6.164, 18.378], [6.167, 6.834, 23.928], [1.245, 5.08, 25.739], [10.303, 8.584, 24.212], [5.058, 5.08, 24.215], [8.815, 5.275, 14.379], [5.002, 2.959, 19.87], [4.719, 7.293, 19.345], [8.888, 10.334, 23.725], [6.598, 6.572, 20.824], [2.283, 1.977, 21.803], [6.492, 8.582, 25.742], [8.661, 8.328, 21.422], [8.153, 7.628, 18.31], [1.24, 1.586, 25.741], [10.144, 7.375, 16.726], [4.527, 8.115, 15.54], [5.397, 2.035, 16.896], [3.686, 5.082, 25.684], [8.932, 1.578, 25.685], [7.549, 1.612, 16.263], [10.352, 9.156, 13.276], [5.898, 7.789, 17.07], [4.273, 4.048, 13.134], [0.153, 10.192, 20.278], [1.011, 8.828, 11.55], [2.946, 1.571, 15.012], [4.473, 9.792, 14.294], [7.727, 8.373, 16.379], [0.914, 1.438, 15.127], [8.809, 8.437, 14.481], [10.049, 2.249, 17.927], [8.672, 9.53, 12.246], [0.833, 9.735, 15.092], [0.114, 5.226, 13.6], [0.347, 9.173, 16.878], [1.583, 8.726, 18.339], [2.701, 9.751, 20.515], [7.719, 5.952, 16.638], [7.374, 0.384, 20.847], [8.042, 1.82, 18.014], [9.531, 5.983, 18.037], [2.625, 6.874, 20.425], [8.354, 1.619, 13.268], [3.004, 1.907, 18.425], [2.478, 7.19, 12.443], [3.268, 7.15, 16.773], [7.43, 8.323, 12.977], [6.775, 10.352, 16.095], [3.103, 4.311, 17.198], [1.032, 2.952, 16.575], [0.657, 7.242, 13.446], [0.984, 0.559, 17.304], [10.47, 2.769, 19.736], [1.326, 5.119, 15.23], [4.433, 3.092, 18.124], [3.876, 9.928, 16.731], [4.555, 0.716, 15.389], [6.186, 5.351, 14.44]]}, "structure_after_r2SCAN": {"cell_angstrom": [10.5, 10.5, 31.0], "elements": "Si O O Si Si Si Si O O Si Si O Si O O O O O O Si O O Si O O O O Si O Si O Si O O O O O O Si O O O Si O Si O Si Si O Si O Si Si O O Si O O O O O O O Si O Si O O O O O O O O O Hf Hf Hf O O O Hf O Hf O Hf O Hf Hf Hf O O O Hf O O Hf Hf O O Hf Hf O O O Hf O O Hf O O Hf O O O O O Hf Hf O O Hf O O Hf O O Hf Hf O O O O O O O O O O O Hf O O O Ta Zr O O O O O O Zr Zr O Zr O O Zr Ta O O O O O Ta O O O Zr O Ta O O O O O O O Ta O Ta O", "tags": "000110000011010101110110011001011111011101001111100011011110010010101010121212222212222122112112112121211122111211212122112212222111211211211122111111111111111111111111111111111111111", "positions_angstrom": [[0.76, 0.581, 5.951], [4.452, 4.374, 8.117], [8.65, 3.185, 6.84], [3.04, 4.0, 11.995], [9.228, 4.15, 10.584], [4.683, 7.5, 6.65], [5.706, 1.906, 6.044], [0.191, 9.733, 6.658], [2.17, 0.05, 5.299], [8.631, 1.666, 6.251], [7.052, 6.041, 10.77], [3.382, 7.5, 10.683], [9.533, 9.768, 7.8], [3.59, 7.405, 13.836], [4.379, 6.017, 6.038], [9.504, 2.619, 11.144], [1.183, 1.844, 6.876], [1.595, 0.559, 10.183], [7.659, 4.574, 10.554], [6.708, 2.012, 12.937], [5.341, 3.475, 5.779], [5.508, 10.177, 9.599], [5.652, 4.789, 12.975], [3.704, 10.429, 7.554], [3.813, 7.754, 8.006], [3.753, 0.08, 11.589], [9.222, 1.6, 15.746], [9.352, 4.511, 7.444], [2.787, 3.875, 6.14], [9.715, 2.077, 12.656], [4.206, 8.718, 5.66], [7.43, 5.091, 15.29], [10.03, 9.88, 9.338], [7.266, 3.561, 15.73], [7.905, 6.916, 11.874], [6.127, 1.166, 11.707], [7.197, 1.58, 5.501], [5.914, 9.038, 11.942], [3.142, 4.498, 9.079], [5.7, 5.81, 11.692], [8.646, 0.603, 7.494], [3.684, 4.351, 10.567], [1.56, 3.396, 7.088], [2.054, 3.38, 8.633], [2.807, 7.421, 9.185], [-0.006, 3.104, 13.677], [1.383, 4.616, 16.588], [2.902, 1.237, 10.807], [10.009, 5.098, 11.59], [7.62, 7.162, 7.799], [9.89, 1.242, 5.258], [4.726, 0.668, 8.584], [5.326, 10.343, 11.223], [2.5, 2.472, 11.799], [8.622, 8.436, 7.796], [0.945, 9.587, 10.044], [7.063, 6.817, 9.332], [3.885, 1.654, 9.585], [2.0, 5.178, 12.392], [9.582, 4.357, 9.04], [0.354, 4.46, 6.809], [1.632, 8.52, 9.046], [4.675, 0.869, 5.324], [4.265, 4.461, 6.493], [0.168, 0.793, 13.046], [3.661, 10.243, 5.928], [2.324, 5.895, 8.916], [8.454, 5.859, 7.215], [6.329, 8.101, 14.555], [5.608, 1.663, 7.661], [6.671, 3.581, 12.67], [6.298, 7.531, 6.912], [9.555, 4.948, 21.931], [5.853, 1.524, 25.638], [4.448, 1.508, 21.973], [4.415, 1.523, 24.112], [3.418, 3.279, 21.453], [9.67, 5.018, 24.108], [5.527, 10.272, 23.825], [8.298, 5.017, 25.576], [3.001, 6.778, 23.633], [9.665, 1.522, 24.109], [4.672, 10.7, 19.018], [4.412, 8.524, 24.118], [2.999, 10.276, 23.63], [7.0, 10.271, 25.21], [8.259, 3.263, 23.625], [4.334, 6.873, 21.213], [7.003, 6.77, 25.21], [7.004, 3.268, 25.208], [9.393, 4.305, 17.497], [5.92, 1.713, 14.329], [3.042, 8.528, 25.59], [8.397, 6.458, 21.23], [9.998, 6.805, 19.816], [8.253, 6.773, 23.626], [8.64, 10.242, 21.464], [4.887, 10.402, 20.927], [0.601, 8.523, 25.637], [7.979, 5.49, 19.356], [1.75, 6.773, 25.215], [0.236, 3.299, 21.393], [5.536, 3.271, 23.817], [9.81, 1.362, 22.055], [1.236, 8.553, 22.13], [2.816, 10.616, 18.424], [0.286, 3.27, 23.817], [5.859, 5.019, 25.638], [0.952, 8.119, 20.297], [9.069, 9.865, 17.161], [4.944, 5.156, 18.135], [1.752, 3.27, 25.211], [0.988, 5.648, 17.836], [1.828, 4.223, 20.743], [0.279, 6.772, 23.824], [4.531, 8.665, 21.968], [0.277, 10.274, 23.824], [6.333, 6.639, 18.617], [1.748, 10.274, 25.214], [8.294, 8.523, 25.581], [4.312, 5.016, 21.986], [1.304, 0.062, 21.883], [3.043, 1.523, 25.586], [3.008, 3.269, 23.629], [3.116, 6.336, 18.189], [5.528, 6.774, 23.827], [0.606, 5.02, 25.637], [9.664, 8.523, 24.11], [4.419, 5.02, 24.114], [8.709, 5.361, 14.357], [4.646, 3.166, 19.821], [4.576, 7.434, 19.252], [8.25, 10.273, 23.623], [6.392, 6.723, 20.823], [1.808, 1.97, 21.777], [5.854, 8.522, 25.64], [8.942, 8.33, 21.842], [7.996, 7.769, 18.3], [0.601, 1.526, 25.639], [9.979, 7.475, 16.714], [4.426, 8.295, 15.454], [5.22, 2.144, 16.804], [3.047, 5.022, 25.582], [8.293, 1.517, 25.583], [7.378, 1.7, 16.196], [10.28, 9.211, 13.24], [5.759, 7.899, 16.995], [4.196, 4.099, 13.117], [-0.085, 10.017, 20.398], [1.003, 8.917, 11.533], [2.782, 1.707, 14.863], [4.416, 9.952, 14.192], [7.61, 8.504, 16.344], [0.777, 1.519, 15.086], [8.73, 8.527, 14.46], [9.852, 2.34, 17.83], [8.612, 9.547, 12.195], [0.729, 9.807, 15.049], [-0.009, 5.289, 13.546], [0.238, 9.239, 16.842], [1.442, 8.874, 18.331], [2.626, 10.09, 20.413], [7.6, 6.073, 16.6], [6.871, -0.1, 20.772], [7.848, 1.911, 17.952], [9.355, 6.089, 18.039], [2.476, 6.816, 20.165], [8.249, 1.652, 13.215], [2.775, 2.111, 18.301], [2.396, 7.236, 12.395], [3.063, 7.385, 16.619], [7.363, 8.355, 12.947], [6.647, 10.426, 16.052], [2.955, 4.456, 17.081], [0.849, 3.083, 16.495], [0.551, 7.29, 13.359], [0.855, 0.673, 17.194], [10.179, 2.597, 19.689], [1.208, 5.246, 15.154], [4.256, 3.234, 18.03], [3.693, 10.096, 16.597], [4.381, 0.875, 15.301], [6.087, 5.446, 14.393]]}, "run_times": ["melt and quench of 2 cells with the learned potential PET-MAD, 64 runs (183 atoms): 2,191 to 5,471 s each on 4 vCPUs (AMD EPYC, Intel Xeon).", "r²SCAN relaxation, 128 runs (183 atoms): 156 to 1,100 s each on 16 vCPUs (AMD EPYC, Intel Xeon).", "HSE06 single point, 4 runs (183 atoms): 549 to 808 s each on 16 vCPUs (AMD EPYC)."]}